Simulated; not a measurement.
{"formula": "AgAlSe2", "space_group": "I-42d", "property": "core-level shift in X-ray photoemission", "of": {"line": "Se 3d", "reference": "2H-NbSe₂, in space group 194"}, "method": {"name": "r²SCAN without spin–orbit coupling, with a core electron taken out of one atom in a supercell of 64 atoms, and the valence electrons relaxed (ΔSCF). Our own script subtracts the reference crystal's result", "program": "VASP 6.6.1, with our DFT code and pydefect 0.10.1 for a charged supercell's images", "known_error": "In our tests on 31 lines of mostly covalent crystals with a gap and no oxygen or halogen, it missed the measured shifts by 0.3 eV on average, usually too high, and by about 0.9 in diamond, AlN and ZnS, while in ionic oxides most shifts were about 1 eV too high."}, "notes": ["The hole leaves the supercell charged. The screening part includes a correction of +0.29 eV for its periodic images, with the electrons' permittivity of 5.9 to 6.2 that our DFT code gives in r²SCAN.", "Counted from the valence band's top, as the known error's measurements of such crystals are too, a shift tells as much of that top as of the atom's charge. Counted from the Fermi level, as most spectra are, the line would lie higher by up to that top's real distance from the conduction band. The top is r²SCAN's, whose error differs between kinds of state, so a small shift between two crystals with unlike tops may be the functional's.", "A positive shift is a higher binding energy than the reference's. The initial-state part is from the level's depth in the ground state, and the screening part is positive where the hole is screened less well than in the reference. Satellites, vibrations and surfaces are left out.", "The level's depth is from the crystal's own cell, and the screening part from two runs of the supercell with the same settings, with the hole and without. There the hole's atom is a species of its own, and the others may have softer PAW files.", "The reference was calculated at its measured structure.", "The remaining notes are on the crystal's structure and ground state.", "r²SCAN puts Cu's and Ag's filled d levels too high, so such a compound's gap is typically 0.6 to 1.1 eV too narrow, and can close."], "values": {"binding_energy_from_the_valence_band_top_eV": 53.65, "binding_energy_shift_eV": 0.55, "initial_state_part_eV": -0.32, "screening_part_eV": 0.87, "counted_from": "the valence band's top", "reference_counted_from": "the Fermi level"}, "structure": {"cell": {"a": 6, "c": 10.939}, "sites": [["Ag", "4a", 0, 0, 0], ["Al", "4b", 0, 0, 0.5], ["Se", "8d", 0.2876, 0.25, 0.125]], "relaxed_in": "r²SCAN", "starting_structure": "a measured one from the Crystallography Open Database"}, "ground_state": {"method": "r²SCAN", "program": "our DFT code", "energy_above_hull_meV_per_atom": 0, "magnetic_order": "none"}, "run_times": {"this_property": ["Our DFT code, r²SCAN DFPT permittivity and Born charges with their ground state (8 atoms, 5×5×5 k-mesh, 5×5×5 k-mesh for the density and further k-points of its own for the field's response): 20 s on 16 vCPUs (AMD EPYC).", "pydefect, image-charge correction: 2 s on 4 vCPUs (AMD EPYC).", "Its runs, timed or not, include those on its reference."]}}